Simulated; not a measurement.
{"formula": "Ti3W", "space_group": "Fm-3m", "property": "vacancy", "of": {"defect": "Ti vacancy", "site": ["Ti", "8c", 0.25, 0.25, 0.25], "charge": 0}, "method": {"name": "r²SCAN supercell, relaxed in a fixed cell", "program": "dft", "known_error": "In 25 pure metals the vacancy's energy was 0.3 eV from the measured one on average and up to 1.1 eV off; no alloy or metallic compound was checked, and of magnetic compounds only two oxides, whose O vacancies were 0.3 and 0.9 eV too high."}, "notes": ["It is in a ferromagnetic supercell of 64 atoms that repeats every 11.1 Å.", "An element's sites are numbered in the order in which the structure lists them.", "The values leave out spin–orbit coupling.", "The remaining notes are on the crystal's structure and ground state.", "r²SCAN can give a metal moments that are too large, or that the real one lacks, and can choose the wrong order."], "caution": "Some of these results are doubtful; see the notes after them.", "structure": {"cell": {"a": 6.418}, "sites": [["Ti", "4a", 0, 0, 0], ["Ti", "8c", 0.25, 0.25, 0.25], ["W", "4b", 0.5, 0.5, 0.5]], "relaxed_in": "r²SCAN", "starting_structure": "an ordered model of a disordered alloy, made by putting other elements into a structure from the Materials Project or the Crystallography Open Database and relaxing it with the learned potential PET-OMat"}, "values": {"formation_energy_with_its_atom_put_in_its_element_eV": 0.89, "the_same_with_no_atom_moved_eV": 3.24, "element_as": "ω-Ti (space group P6/mmm, lower in r²SCAN than its usual form)", "change_of_net_moment_muB": null}, "ground_state": {"method": "r²SCAN", "program": "dft", "energy_above_hull_meV_per_atom": 81, "magnetic_order": "ferromagnetic"}, "notes_on_the_results": {"notes": ["Of the sites that DFT relaxed, the cheapest is Ti2.", "Relaxing moves the nearest atoms: 10 Ti by between 0.74 Å inwards and 0.13 Å outwards; 4 W by under 0.01 Å on average. The distances that shorten by 0.4 Å or more, to under 3.6 Å, are 6 Ti–Ti from 4.54 to 3.33 Å.", "A learned potential (PET-OMat) finds the crystal itself ready to distort, which may be its own error, so DFT started from the undistorted crystal. Other minima weren't looked for, and one may be lower. Also relaxed: Ti1, 0.92 eV higher (its largest move is Ti's 0.19 Å). That comparison is only on the relaxation's coarser k-points.", "The net moment changed by −12.3 μB, which is so much that the whole supercell's magnetisation has probably changed. So it isn't given as the vacancy's own, and the energy includes any such change.", "The crystal lies above a mixture that has elemental Ti, so Ti's chemical potential in it may be above the element's, which would raise the energy by as much.", "The remaining notes are on the crystal's structure and ground state.", "Another structure of this formula, one from Alexandria in space group P2_1/m, lies 12 meV per atom below the crystal."]}, "run_times": {"this_property": ["The learned potential PET-OMat, relaxations of a supercell with a vacancy (63 atoms, 2 defect positions): 24 s on 16 vCPUs (AMD EPYC).", "r²SCAN relaxation in a fixed cell, 3 runs (3×3×3 k-mesh, spin-polarised): from 72 s (63 atoms, 6 steps) to 4.9 min (63 atoms, 9 steps) on 16 vCPUs (AMD EPYC), summing to 8.7 min.", "r²SCAN single point, 2 runs (4 atoms, spin-polarised): 6 s (432 k-points) and 12 s (3,456 k-points) on 4 vCPUs (AMD EPYC).", "r²SCAN single point, 2 runs (63 atoms, spin-polarised): 1.7 min (3×3×3 k-mesh) and 7.1 min (6×6×6 k-mesh) on 16 vCPUs (AMD EPYC).", "Together these used 4.8 vCPU-hours.", "Its runs, timed or not, include those on the perfect crystal, but not any shared ones behind its element's energy."]}}